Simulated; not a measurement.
{"formula": "Ca4Au5Ge3", "space_group": "Cm", "property": "electric field gradients and quadrupole couplings", "method": {"name": "r²SCAN", "program": "dft", "known_error": "These runs use's own PAW data, which differ from the ground state's."}, "notes": ["The gradients are for atoms at rest. Vzz is the tensor's principal value of largest size. A coupling is the size of eQVzz/h, for the isotope's tabulated quadrupole moment Q (Stone, IAEA, INDC(NDS)-0833, 2021). A site's number counts its element's sites in the structure's order.", "Spin–orbit coupling is left out, which can move the gradients at and beside Au. In our tests it moved some heavy elements' by next to nothing, and Bi's in Bi₂Se₃ by over half."], "caution": "Some of these results are doubtful; see the notes after them.", "values": {"sites": {"Ca1": {"Vzz_1e21_V_per_m2": 0.92, "asymmetry": 0.9, "isotope": "43Ca", "quadrupole_coupling_size_MHz": 0.911, "highest_NQR_line_MHz": 0.178}, "Ca2": {"Vzz_1e21_V_per_m2": 0.79, "asymmetry": 0.37, "isotope": "43Ca", "quadrupole_coupling_size_MHz": 0.783, "highest_NQR_line_MHz": 0.165}, "Ca3": {"Vzz_1e21_V_per_m2": 0.89, "asymmetry": 0.48, "isotope": "43Ca", "quadrupole_coupling_size_MHz": 0.877, "highest_NQR_line_MHz": 0.183}, "Ca4": {"Vzz_1e21_V_per_m2": -0.63, "asymmetry": 0.14, "isotope": "43Ca", "quadrupole_coupling_size_MHz": 0.626, "highest_NQR_line_MHz": 0.134}, "Au1": {"Vzz_1e21_V_per_m2": 40.5, "asymmetry": 0.2, "Vzz_axis": "at 90° to its shortest bond (to Ge)", "isotope": "197Au", "quadrupole_coupling_size_MHz": 536, "highest_NQR_line_MHz": 270}, "Au2": {"Vzz_1e21_V_per_m2": 33.9, "asymmetry": 0.03, "Vzz_axis": "at 83° to its shortest bond (to Ge)", "isotope": "197Au", "quadrupole_coupling_size_MHz": 449, "highest_NQR_line_MHz": 224}, "Au3": {"Vzz_1e21_V_per_m2": 4.83, "asymmetry": 0.64, "Vzz_axis": "at 60° to its shortest bond (to Au)", "isotope": "197Au", "quadrupole_coupling_size_MHz": 63.9, "highest_NQR_line_MHz": 34.1}, "Au4": {"Vzz_1e21_V_per_m2": 28.8, "asymmetry": 0.67, "Vzz_axis": "at 86° to its shortest bond (to Ge)", "isotope": "197Au", "quadrupole_coupling_size_MHz": 381, "highest_NQR_line_MHz": 204}, "Au5": {"Vzz_1e21_V_per_m2": -26.1, "asymmetry": 1.0, "isotope": "197Au", "quadrupole_coupling_size_MHz": 345, "highest_NQR_line_MHz": 199}, "Ge1": {"Vzz_1e21_V_per_m2": 3.12, "asymmetry": 0.53, "isotope": "73Ge", "quadrupole_coupling_size_MHz": 14.8, "highest_NQR_line_MHz": 2.41}, "Ge2": {"Vzz_1e21_V_per_m2": 5.45, "asymmetry": 0.01, "isotope": "73Ge", "quadrupole_coupling_size_MHz": 25.8, "highest_NQR_line_MHz": 4.3}, "Ge3": {"Vzz_1e21_V_per_m2": 4.2, "asymmetry": 0.28, "isotope": "73Ge", "quadrupole_coupling_size_MHz": 19.9, "highest_NQR_line_MHz": 3.3}}}, "structure": {"cell": {"a": 10.682, "b": 4.525, "c": 10.648, "beta": 94.77}, "sites": [["Ca", "2a", 0, 0, 0], ["Ca", "2a", 0.2009, 0, 0.2829], ["Ca", "2a", 0.4941, 0, 0.4929], ["Ca", "2a", 0.7004, 0, 0.7884], ["Au", "2a", 0.1944, 0, 0.5786], ["Au", "2a", 0.4119, 0, 0.793], ["Au", "2a", 0.4931, 0, 0.1926], ["Au", "2a", 0.7163, 0, 0.0729], ["Au", "2a", 0.9043, 0, 0.3047], ["Ge", "2a", 0.2968, 0, 0.9984], ["Ge", "2a", 0.794, 0, 0.514], ["Ge", "2a", 0.9822, 0, 0.6939]], "relaxed_in": "r²SCAN", "starting_structure": "a calculated one from the Materials Project"}, "ground_state": {"method": "r²SCAN", "program": "dft", "energy_above_hull_meV_per_atom": 2, "magnetic_order": "none"}, "notes_on_the_results": {"notes": ["At Au3, a coarser mesh of k-points changes the gradient by 9%.", "By Löwdin's projections in the DFT code, Au1's d orbitals hold 9.63 electrons, and dxy + dx²−y² − (dxz + dyz)/2 − dz² is −0.06, with z along the axis of Vzz; Au2's d orbitals hold 9.62 electrons, and dxy + dx²−y² − (dxz + dyz)/2 − dz² is −0.06, with z along the axis of Vzz; Au4's d orbitals hold 9.64 electrons, and dxy + dx²−y² − (dxz + dyz)/2 − dz² is −0.04, with z along the axis of Vzz. These counts move charge from anions to cations, so they compare only between sites with like neighbours, and to about 0.03 electron. A positive imbalance makes Vzz more positive, but uneven p orbitals, which aren't counted, often outweigh it.", "The gradient at Au1, Au2, Au3, Au4 and Au5 is less sure than the known error says. Those of linear gold(I) were 11 to 38% too small, and those of square-planar gold(III) up to 1.9 mm/s off, most of all where the measured one is near zero.", "At Ca1, Ca2, Ca3, Ca4, Ge1, Ge2 and Ge3, a coarser mesh of k-points may change the gradient by up to a quarter, or by 0.04 × 10²¹ V/m² where it is small.", "Where the asymmetry is near 1, Vzz's sign and axis say little."]}, "run_times": {"this_property": ["r²SCAN single point with electric field gradients (12 atoms, 800 k-points): 43 s on 16 vCPUs (Intel Xeon).", "r²SCAN single point with electric field gradients on a coarser k-mesh as a check (12 atoms, 384 k-points): 1.9 min on 4 vCPUs (Intel Xeon).", "r²SCAN single point (12 atoms, 384 k-points): 38 s on 16 vCPUs (AMD EPYC).", "Together these used 29 vCPU-minutes."]}}